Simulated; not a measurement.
{"formula": "Ba3Cu2O4F2", "space_group": "I4/mmm", "property": "lattice thermal conductivity", "of": {"temperature_K": 600}, "method": {"name": "the phonons' Boltzmann equation with three-phonon, four-phonon and isotope scattering but none by spins, and wave-like tunnelling between branches, on forces from r²SCAN", "program": "The DFT code, phono3py 4.13 and FourPhonon 1.3, with our own scripts for the force constants", "known_error": "In our tests near 300 K, some in PBEsol, crystals that were too anharmonic for this method or had imaginary modes came out at 0.3 to 4 times the measured value."}, "notes": ["The crystal is taken as perfectly ordered, and any mixing of its elements on one kind of site, as in a solid solution, would usually lower the conductivity, and greatly if their masses differ widely.", "An element's sites are numbered in the order in which the structure lists them.", "Wavevectors q are in the reciprocal axes of the conventional cell.", "The remaining notes are on the crystal's structure and ground state.", "r²SCAN can choose the wrong magnetic order, or give one to a crystal that really has none."], "caution": "Some of these results are doubtful; see the notes after them.", "structure": {"cell": {"a": 3.941, "c": 22.139}, "sites": [["Ba", "2a", 0, 0, 0], ["Ba", "4e", 0, 0, 0.1705], ["Cu", "4e", 0, 0, 0.4136], ["O", "8g", 0, 0.5, 0.0874], ["F", "4e", 0, 0, 0.2945]], "relaxed_in": "r²SCAN", "starting_structure": "a calculated one from the Alexandria database"}, "values": {"conductivity_W_per_m_K": null}, "ground_state": {"method": "r²SCAN", "program": "dft", "energy_above_hull_meV_per_atom": 24, "magnetic_order": "antiferromagnetic"}, "notes_on_the_results": {"notes": ["The conductivity isn't settled, since at 600 K the calculated widths of its phonons are on average 8.8% of their frequencies, and we trust this perturbation theory only up to 8%. Without four-phonon scattering, whose calculated rates are unsure once they are so high, the mean width would be 4.9%. The fitted force constants give no imaginary phonon.", "The solution itself came to 1.82 W/(m K), as a mean over directions. That and the figures below may be far off, and count as no values. In our tests, crystals that were too anharmonic mostly came out at 0.4 to 0.9 times their measured conductivities, but CuI at 4 times. The force constants were fitted to the forces in 42 randomly displaced supercells, without the long-range forces of Born charges, for which the crystal's gap in r²SCAN is too narrow.", "By direction, the solution came to 2.25 W/(m K) in the plane of a and b, and 0.98 along c.", "The forces are those of the antiferromagnetic state that was calculated, at 0 K. Its spins then have less symmetry than the crystal, so the fit averages the force constants over their domains, and misses the harmonic forces by 1.9%. Heat that the spins carry is left out, and so is their scattering of phonons. That scattering would lower the lattice's part, above all where the spins are disordered. In our test at 300 K, MnF₂, MnO and MnTe, and NiO and Fe₂O₃ with a U, came out at 0.7 to 1.4 times their measured conductivities, but Cr₂O₃ at 3.4 times.", "The heat capacity is 2.57 MJ/(m³ K). In displacements as large as classical thermal motion's, the cubic forces are 27% of the harmonic ones. The strongest bonds set that figure, which says little of a loosely held atom. Over all the modes, most of which carry little heat, the phonons' widths are on average 8.8% of their frequencies, and would be 4.9% without four-phonon scattering. Four-phonon collisions make 16% of the scattering of those that carry the heat.", "Half of the heat is carried by phonons below 78 cm⁻¹, and nine tenths below 312, in a spectrum that reaches 521. Half is carried by free paths of over 3.1 nm, in modes that hold 3.1% of the heat capacity. Half is carried by phonons that are faster than 2.5 km/s, and half by those that live longer than 1.7 ps. These medians follow whichever modes still carry the heat, so more scattering can raise them. Those figures are of the mean over directions. In the worst one, half of the heat is carried by modes that hold 0.08% of the heat capacity, and the carriers' velocities have a median component that way of 2.1 km/s, and their lifetimes a median of 9.3 ps. In the best, those are 3.0%, 2.0 km/s and 1.5 ps.", "By frequency, in steps of 50 cm⁻¹ from zero, the shares of the heat are 34, 27, 7, 9, 8, 4, 3, 3 and 4%, with 1% above 450. By branch, counted from the lowest at each wavevector, the first 6 carry 18, 17, 16, 4, 4 and 2%, and the other 27 together 38%.", "These are the 8 modes with the largest shares of the heat on this mesh of 726 wavevectors, each with its number of equivalent wavevectors, its frequency, speed and lifetime, and their joint share: branch 3 at q = (1/11, 0, 1/3), ×8, 44 cm⁻¹, 4.7 km/s, 5.6 ps, 3.6%; branch 3 at q = (1/11, 0, 0), ×4, 40 cm⁻¹, 5.0 km/s, 6.5 ps, 2.9%; branch 3 at q = (0, 0, 1/3), ×2, 24 cm⁻¹, 4.8 km/s, 22 ps, 2.6%; branch 1 at q = (1/11, 0, 1/3), ×8, 25 cm⁻¹, 2.7 km/s, 10 ps, 2.3%; branch 1 at q = (1/11, 0, 0), ×4, 18 cm⁻¹, 2.5 km/s, 20 ps, 2.2%; branch 2 at q = (1/11, 0, 1/3), ×8, 27 cm⁻¹, 3.0 km/s, 8.3 ps, 2.2%; branch 2 at q = (0, 0, 1/3), ×2, 11 cm⁻¹, 2.2 km/s, 71 ps, 1.7%; branch 1 at q = (0, 0, 1/3), ×2, 11 cm⁻¹, 2.2 km/s, 71 ps, 1.7%. The modes nearest Γ also stand for the longer waves that the mesh misses, so their shares, and those of the lowest frequencies, depend on the mesh. The four-phonon rates are sampled at random, so the lifetime and share of a mode that is scattered mostly that way can be far off.", "It would be 21% higher without four-phonon scattering, the same with one isotope of each element, and 1% lower by relaxation times, which treat every collision as resisting the flow. Tunnelling between modes gives 17% of it, or 0.30 W/(m K), which is left out of the shares of the heat above. Our own correction for the longest sound waves, which phono3py's mesh samples poorly, gives 7% of the conductivity. In grains of 100 nm, whose walls scatter every phonon, it is 1.65 W/(m K), or 91% as much. That includes 0.30 W/(m K) of tunnelling, which was calculated again with the walls' scattering added to the modes' widths. Of the heat in those grains, tunnelling aside, half is carried below 87 cm⁻¹ and nine tenths below 332, and the lowest three branches carry 46%. With tunnelling, the conductivity within such a grain is 2.10 W/(m K) along a, 2.10 along b and 0.76 along c. Tunnelling isn't calculated again for the mean values without four-phonon scattering and with one isotope of each element, but is held at 0.30 W/(m K).", "By the fitted force constants, the lowest optical mode at Γ is 59 cm⁻¹, moving the atoms mostly perpendicular to c, with 73% of its kinetic energy on Ba (73% on Ba2) and 17% on Cu; and the lowest mode of the waves that double the cell, at the zone-boundary point q = (0, 0, 1), is 27 cm⁻¹, moving the atoms mostly perpendicular to c, with 65% of its kinetic energy on Ba (36% on Ba2 and 28% on Ba1), 22% on Cu and 11% on O. Under 40 cm⁻¹ the fit can be off by tens of cm⁻¹, and can hide a weak instability. A mode can be low because its atoms are heavy, so these shares needn't show which atom is held most loosely.", "At 600 K its phonons are strongly damped. Heat then also shifts their frequencies, which is left out, and can change the value by a third or more.", "A separate calculation of its harmonic spectrum, by frozen waves, found no imaginary mode at its own wavevectors.", "The remaining notes are on the crystal's structure and ground state.", "Without a U, the gap in r²SCAN of a compound with moments on an open d shell can be several times too narrow."]}, "run_times": {"this_property": ["Drawing of randomly displaced supercells: 1 s on 4 vCPUs (AMD EPYC).", "r²SCAN single point, 46 runs (spin-polarised): from 50 s (66 atoms, 16 k-points) to 4.2 min (110 atoms, 3×3×3 k-mesh) on 16 vCPUs, summing to 90 min.", "phono3py and FourPhonon, phonon Boltzmann transport with three-phonon scattering and randomly sampled four-phonon processes, after a fit of force constants to given forces (11 atoms, 726 three-phonon q-points): 3.1 min on 16 vCPUs (AMD EPYC).", "Together these used 25 vCPU-hours."]}}